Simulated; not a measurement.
{"formula": "MnHPO3", "space_group": "P2_1/c", "property": "relaxed structure and formation energy", "method": {"name": "r²SCAN+U (U = 1.7 eV on Mn)", "program": "dft", "known_error": "On oxides and halides with a U in our tests, it missed measured formation enthalpies by 0.03 eV per atom and volumes by 1% on average. Its competing phases and elements may have used any of our builds. Put on one zero, their energies agreed within 0.13 meV per atom in nine of ten, but about one magnetic run in fifty ended in another state."}, "notes": ["A learned potential took the relaxation's first steps, and DFT finished it. No distortion of lower symmetry was looked for, except any that an order of spins or orbitals brings, so the crystal may be unstable against one.", "The hull is built from a list of measured and predicted phases of these elements, in the same method. Most of those were relaxed by a learned potential and then loosely by DFT, which in a few left the potential's cell as it was.", "The energies of the metals with a U, and of O₂, F₂ and Cl₂, each have a shift that is fitted to measured formation enthalpies.", "A label such as Mn1 counts that element's sites, in the structure's order.", "The formation energy is relative to Mn's fitted energy, H₂ molecules, black P (measured enthalpies usually start from red P or else from white P, which lies higher) and O₂'s fitted energy.", "Our list of phases has no other structure of this formula, so none was compared.", "In our tests on oxides of divalent Mn or Ni, the gap in r²SCAN with a U was mostly too narrow, by up to 1.8 eV.", "r²SCAN+U can choose the wrong magnetic order, or give one to a crystal that really has none."], "values": {"formation_energy_eV_per_atom": -1.967, "energy_above_hull_meV_per_atom": 0, "band_gap_eV": 4.68, "gap_is_direct": false, "least_direct_gap_eV": 4.71, "density_g_per_cm3": 3.15, "volume_Å3_per_atom": 11.84, "magnetic_order": "antiferromagnetic", "kind_of_order_is_decided_in_this_method": true, "net_moment_μB_per_formula_unit": 0.0, "dimensions_of_bonding": 3, "is_polar": false, "nearest_neighbours_Å": {"H–P": 1.4, "P–O": 1.51, "Mn–O": 2.07}, "neighbours": {"Mn1": "6 O at 2.07 to 2.36 Å [MnO₆ octahedron, uneven bonds, angles 75 to 105°]", "Mn2": "6 O (5 at 2.10 to 2.18 and 1 at 2.70 Å)", "H1 and H2": "1 P at 1.40 Å", "P1 and P2": "1 H at 1.40 Å and 3 O at 1.51 to 1.54 Å", "O1": "1 P at 1.54 Å and 3 Mn (1 at 2.20, 1 at 2.36 and 1 at 2.70 Å)", "O2, O3, O5 and O6": "1 P at 1.53 to 1.54 Å and 2 Mn at 2.10 to 2.26 Å", "O4": "1 P at 1.51 Å and 1 Mn at 2.07 Å (P–O–Mn 142°)"}, "shortest_distances_of_other_pairs_Å": {"Mn–P": 2.98, "Mn–Mn": 3.36}, "lowest_mixture_of_other_formulas": [{"formula": "Mn3(PO4)2", "space_group": "P2_1/c", "share_of_atoms": 0.433, "formation_energy_eV_per_atom": -2.431, "structure_is_from": "the Materials Project"}, {"formula": "Mn2P2O7", "space_group": "C2/m", "share_of_atoms": 0.367, "formation_energy_eV_per_atom": -2.459}, {"formula": "PH3", "space_group": "Pnma", "share_of_atoms": 0.133, "formation_energy_eV_per_atom": -0.032, "structure_is_from": "our own calculations"}, {"formula": "H2", "share_of_atoms": 0.067}], "energy_above_that_mixture_meV_per_atom": -7}, "measured": ["Measured at an unlisted temperature: a = 8.036 Å, b = 8.240 Å, c = 10.410 Å and β = 124.73° (Chung et al., Journal of Solid State Chemistry 178, 2913, 2005; COD 1536057). The relaxed volume is 0.3% larger. In the measured cell, the relaxed fractional coordinates put every atom but H within 0.03 Å of its measured place, and every H within 0.15 Å. A measured place of H is often rough, above all where it was found with X-rays, which hardly see H and put it too near the atom that it is bonded to.", "Measured: volume 11.80 Å³/atom (diffraction)."], "structure": {"cell": {"a": 8.078, "b": 8.226, "c": 10.428, "beta": 124.89}, "sites": [["Mn", "4e", 0.027, 0.2083, 0.0127], ["Mn", "4e", 0.3219, 0.134, 0.8759], ["H", "4e", 0.2709, 0.5806, 0.877], ["H", "4e", 0.4007, 0.5062, 0.1449], ["P", "4e", 0.0919, 0.0074, 0.314], ["P", "4e", 0.4479, 0.6477, 0.2341], ["O", "4e", 0.0153, 0.5134, 0.3645], ["O", "4e", 0.0437, 0.084, 0.6518], ["O", "4e", 0.1493, 0.1746, 0.3934], ["O", "4e", 0.2833, 0.7288, 0.6411], ["O", "4e", 0.3483, 0.2081, 0.2273], ["O", "4e", 0.4687, 0.5917, 0.3838]], "relaxed_in": "r²SCAN+U (U = 1.7 eV on Mn)", "before_relaxation": {"source": "a measured one from the Crystallography Open Database", "space_group": "P2_1/c", "cell": {"a": 8.036, "b": 8.24, "c": 10.41, "beta": 124.73}, "sites": [["Mn", "4e", 0.0256, 0.2102, 0.0132], ["Mn", "4e", 0.3196, 0.1317, 0.8759], ["H", "4e", 0.266, 0.575, 0.871], ["H", "4e", 0.415, 0.52, 0.153], ["P", "4e", 0.0926, 0.0092, 0.314], ["P", "4e", 0.4498, 0.6484, 0.2351], ["O", "4e", 0.0175, 0.5153, 0.3645], ["O", "4e", 0.041, 0.0831, 0.6504], ["O", "4e", 0.1488, 0.176, 0.3932], ["O", "4e", 0.2848, 0.7293, 0.6445], ["O", "4e", 0.3472, 0.211, 0.2268], ["O", "4e", 0.4715, 0.5907, 0.3842]]}}, "notes_on_the_results": {"notes": ["Through its 6 O, Mn1 shares edges with 3 Mn, and corners with 1 Mn (Mn–O–Mn 138°) and 6 P. Through its 6 O, Mn2 shares edges with 3 Mn and 1 P, and corners with 1 Mn (Mn–O–Mn 138°) and 4 P. Through its 1 H and 3 O, P1 shares an edge with 1 Mn, and corners with 5 Mn. Through its 1 H and 3 O, P2 shares corners with 5 Mn.", "The relaxed crystal is itself among the listed phases, one from the Materials Project, and the Materials Project or the COD lists a sample in its space group.", "Occupations of the d shells' natural orbitals, out of 1 for each spin, with U = 1.7 eV on Mn: Mn1, majority 1.00 × 3, 0.99 × 2 and minority 0.08, 0.07, 0.03, 0.02 × 2; Mn2, majority 1.00 × 2, 0.99 × 3 and minority 0.09, 0.06, 0.03, 0.02 × 2.", "The band gap is indirect, from the zone-boundary point k = (0.5, 0, −0.5) to a point near k = (0.02, 0.29, 0.19). The least direct gap lies at the zone-boundary point k = (0, 0.5, 0). Here k is in the reciprocal axes of the conventional cell."]}, "run_times": {"relaxation_and_ground_state": ["The learned potential PET-OMat, first guess at the structure, which DFT may not use (48 atoms): 15 s on 4 vCPUs (AMD EPYC).", "r²SCAN+U single point, 58 runs (spin-polarised): from 7 s (48 atoms, 12 k-points, light settings) to 36 s (48 atoms, 72 k-points) on 16 vCPUs, summing to 17 min.", "r²SCAN+U relaxation (48 atoms, 3×3×3 k-mesh, spin-polarised, 6 steps): 29 s on 16 vCPUs (AMD EPYC).", "r²SCAN+U single point with band energies, 2 runs (48 atoms, 72 k-points, spin-polarised): 93 s (bands at 80 k-points) and 2.4 min (bands at 60 k-points) on 16 vCPUs.", "Together these used 5.6 vCPU-hours."]}}